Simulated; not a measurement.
{"property": "capture of carriers at a defect's level", "host": "4H-SiC", "formula": "SiC", "space_group": "P6_3mc", "defect": "As on a site of Si next to Ti on a site of Si", "symbol": "As_Si–Ti_Si", "level": "(+1/0)", "lies_on": "the hexagonal site of Si and the quasi-cubic site of Si", "series": ["Capture at the levels of As_Si–Ti_Si in 4H-SiC", "Capture at the (+1/0) level of As_Si in 4H-SiC, alone and with a neighbouring defect", "Capture at the (+1/0) level of Ti_Si in 4H-SiC, alone and with a neighbouring defect"], "method": "Every value is calculated by DFT, and not measured, in our plane-wave PAW DFT code. Each is under its method's name: the screened hybrid HSE06; DD-r²SCAN, which is r²SCAN with a share of 1/ε∞ = 0.151 of unscreened exact exchange; the middle-range hybrid HISS; or plain r²SCAN, whose gap is too narrow. The cell has 160 sites, on r²SCAN's lattice, with a shifted 2×2×2 k-mesh and smooth cutoffs centred on 390 eV (HSE06, DD-r²SCAN, HISS and r²SCAN). Each charge's start came from a search of many sites, shapes and spins in r²SCAN and HSE06, on an earlier build. HSE06 relaxed those starts. To find two states that a downhill path joins, one charge's structure is then given the other charge and relaxed. Each method relaxed both states at those spins, and followed each along the line through the minima, with closed shells kept unpolarised. Lower electronic states were searched for at both minima's structures, and not at the other points. The points take a looser SCF tolerance than the default, which moved a test's energy by under 0.2 meV. Where the carrier leaves its orbital on the defect, the difference of the two curves is extended as a straight line. Levels have Kumagai and Oba's correction (Phys. Rev. B 89, 195205), and count from that method's own band edges. The ions beyond the cell are added, as a second vibration that a point charge displaces, to the relaxation energies, Huang–Rhys factors, light, barriers and cross-sections. Cross-sections follow Alkauskas, Yan and Van de Walle (Phys. Rev. B 90, 075202), on each method's anharmonic curves. All take HSE06's electron–phonon coupling with the bands within 26 meV of the edge, uncorrected for the cell's charge, and a point charge's Sommerfeld factor at HSE06's harmonic mean mass. That analysis is by our own code. There is no spin–orbit coupling, dispersion term, vibrational entropy or narrowing of the gap by vibrations.", "lab_check": {"result": "This kind missed most of the marks that were set before it was compared with measurements. Only its levels passed. The figures are HSE06's, mostly for Si, Ge and GaN, and no gate oxide or silicon nitride was checked.", "levels": "Passed in HSE06 and DD-r²SCAN, and missed in the other two. 55 of 57 were found, and missed by 0.13 eV on average (10% of the gap), and by up to 0.67. DD-r²SCAN's missed by 0.13, HISS's by 0.18 and r²SCAN's by 0.28. Differences within a host missed by 0.14 eV, which is 90% of their mean size, though those over 0.2 eV had the right sign in 93% of pairs. The only three in oxides (Ga₂O₃ and ZnO) were all about 0.4 eV too shallow (34 to 71% of their depth). HSE06's gaps of GaN and AlN are 8% too narrow, and the other hybrids' 5 to 16% too wide. Oxides' gaps may be further off.", "relaxation_energies": "Missed. 20 were too large by 0.17 eV on average (53% of the measured mean), as an offset and not a factor, and the other hybrids' were larger still. In GaN about 0.07 eV of that comes from how the measured ones are defined. Changes within a host were good to 28%, and those over 0.1 eV had the right sign in 96% of pairs. Ten phonon energies were 37% too low, largely as they leave out the ions beyond the cell.", "light": "Missed. All 16 energies were too low, by 0.45 eV on average (17%; DD-r²SCAN's missed by 12% and HISS's by 11%) and by up to 1.3 in ZnO, though changes over 0.2 eV within a host all had the right sign. Ten widths in GaN were within 11% on average, but their order was unreliable.", "cross_sections": "Missed badly. 30 of 44 got a value. The 16 that release under three times their relaxation energy were off by a median factor of 10, and by up to 10⁵. The other 14 were off by a median factor of about 6,000, and by up to 10¹⁰ or more, nearly all too low, as were all 7 at attractive centres.", "barriers": "Missed. The cross-sections' own had a value for only 11, which missed by 0.02 eV on average, or as much as their size. Of the 16 classical barriers on the curves, 8 were under 0.1 eV, and the rest were 0.12 to 2.3 eV. So a high barrier or a small cross-section here doesn't show that the real capture is slow."}, "known_error": "A random sample, of 69 levels of 25 defects, was repeated in HSE06 in a cell about twice as large, at one k-point. In gaps over 2 eV the levels moved by 0.3% of the gap on average, the relaxation energies by 1.5% of their mean and the barriers by 5% of theirs. In narrower gaps those were 1.3%, 7% and 27%, the last mostly in a few cases. Cross-sections typically moved under twofold, but at worst by over 10⁵ (in Ge). By the later, fuller set of those repeats, about one in nine distances between the minima, and one in seven Huang–Rhys factors, moved by 10% or more. Searching 26 crossings in all coordinates changed their barriers by about 20% of their mean, and lowered 5 by over 0.1 eV. In a small cell, VASP's HSE06 repeated 172 sums of the two relaxation energies to 0.3% of their mean in the wider gaps, and to 0.5% in the narrower. In one more it ended in another electronic state, and was 55% higher. A barrier that rests on an extended curve is rough. Searching 61 defects again, with three times the random moves, found a lower state at 7 of their 183 stable charges (4%).", "definitions": "Q is the mass-weighted distance along the straight line from the higher charge's minimum (x = 0) to the lower's (x = 1). A charge's relaxation energy is its energy at the other's structure above its own minimum. Its phonon energy is from the cell's curvature along Q about that minimum, and its Huang–Rhys factor counts the phonons in its relaxation. A barrier on the curves is the least classical energy at which the two states meet, with the carrier at its band's edge. Tunnelling or a crossing off the line can make a real activation energy far lower, and a repulsive centre's field adds to it. Marcus's is (released − λ)²/4λ, for the mean relaxation energy λ, where the two are within twofold. A capture is inverted if it releases more than the final charge's relaxation energy. Light's energies are vertical ones, between the level and that band's edge. They're given where they lie in the gap and both charges keep the carrier on the defect, and don't show that it glows. A width is at half height, for a Gaussian. It takes one vibration along the line for all those in the cell, and so is narrower than they would give wherever soft and stiff ones both take part. A cross-section is for direct capture by many phonons alone, into one final structure, and is the coefficient over √(3kT/m), with the density-of-states mass. It leaves out capture through excited or hydrogen-like states, other vibrations, Auger capture and light, so a real one can be far larger. The carrier is taken to be in its band, though many oxides trap holes by themselves. A host's atom between the sites, with an empty site beside it, has sometimes just swung aside by about 1 Å, with its bonds whole. A small v is a vacancy.", "notes_with_values_in_HSE06_unless_they_name_another_method": ["Some of these results are doubtful; see the notes after them."], "band_gap_eV": {"HSE06": 3.14, "DD-r²SCAN": 3.5, "HISS": 3.68, "r²SCAN": 2.61}, "level_above_valence_band_eV": {"HSE06": 2.47, "DD-r²SCAN": 2.61, "HISS": 2.55, "r²SCAN": 2.2}, "distance_between_the_minima_u½Å": {"HSE06": 0.88, "DD-r²SCAN": 0.89, "HISS": 0.81, "r²SCAN": 0.9}, "longest_move_of_an_atom_Å": {"HSE06": 0.09, "DD-r²SCAN": 0.09, "HISS": 0.08, "r²SCAN": 0.1}, "part_of_each_relaxation_energy_from_ions_beyond_the_cell_eV": 0.09, "states": [{"charge": 1, "net_spin_μB": 0, "structure_in_HSE06": "One As lies on a 4-fold site of Si, with 4 C at 1.90 to 1.93 Å. One Ti lies on a 4-fold site of Si, with 4 C at 1.98 to 2.05 Å. Those two atoms are 3.19 Å apart.", "relaxation_energy_eV": {"HSE06": 0.37, "DD-r²SCAN": 0.37, "HISS": 0.43, "r²SCAN": 0.32}, "phonon_energy_meV": {"HSE06": 56, "DD-r²SCAN": 56, "HISS": 67, "r²SCAN": 49}, "Huang_Rhys_factor": {"HSE06": 5.8, "DD-r²SCAN": 5.8, "HISS": 5.8, "r²SCAN": 5.4}}, {"charge": 0, "net_spin_μB": 1, "structure_in_HSE06": "One As lies on a 4-fold site of Si, with 4 C at 1.88 to 1.94 Å. One Ti lies on a 4-fold site of Si, with 4 C at 2.02 to 2.13 Å. Those two atoms are 3.20 Å apart.", "relaxation_energy_eV": {"HSE06": 0.35, "DD-r²SCAN": 0.35, "HISS": 0.42, "r²SCAN": 0.29}, "phonon_energy_meV": {"HSE06": 53, "DD-r²SCAN": 53, "HISS": 64, "r²SCAN": 46}, "Huang_Rhys_factor": {"HSE06": 5.7, "DD-r²SCAN": 5.7, "HISS": 5.9, "r²SCAN": 5.1}}], "electron_capture": {"reaction": "As_Si–Ti_Si(+1) + e⁻ → As_Si–Ti_Si(0)", "centre": "attractive", "energy_released_eV": {"HSE06": 0.67, "DD-r²SCAN": 0.89, "HISS": 1.13, "r²SCAN": 0.41}, "barrier_rests_on_an_extended_curve_in": "DD-r²SCAN and r²SCAN", "barrier_on_the_curves_eV": {"HSE06": 0.08, "r²SCAN": 0.01}, "Marcus's_barrier_eV": {"HSE06": 0.07, "DD-r²SCAN": 0.19, "HISS": 0.29, "r²SCAN": 0.01}, "emitted_light_eV": {"HSE06": 0.32, "DD-r²SCAN": 0.53, "HISS": 0.71, "r²SCAN": 0.12}, "its_width_at_0_K_eV": {"DD-r²SCAN": 0.37, "HISS": 0.42}, "absorbed_light_that_frees_the_carrier_eV": {"HSE06": 1.04, "DD-r²SCAN": 1.26, "HISS": 1.56, "r²SCAN": 0.73}, "doubts_on_the_cross_section": "An attractive centre often captures much faster through its hydrogen-like states.", "direct_multiphonon_cross_section_at_300_K_cm²": {"HSE06": 8.1e-16, "DD-r²SCAN": 1e-16, "HISS": 2.3e-17, "r²SCAN": 2.8e-15}, "its_range_among_the_hybrids_in_decades": 1.5, "in_HSE06": {"coupling_eV_per_u½Å": 0.014, "coupling_taken_at": "As_Si–Ti_Si(0)", "Sommerfeld_factor_at_300_K": 9.5, "coefficient_at_300_K_cm³_per_s": 1.6e-08, "cross_section_cm²": {"150 K": 1.4e-15, "450 K": 6.5e-16}, "its_activation_energy_near_300_K_eV": -0.02}}, "hole_capture": {"reaction": "As_Si–Ti_Si(0) + h⁺ → As_Si–Ti_Si(+1)", "centre": "neutral", "energy_released_eV": {"HSE06": 2.47, "DD-r²SCAN": 2.61, "HISS": 2.55, "r²SCAN": 2.2}, "barrier_on_the_curves_eV": {"HSE06": "over 2.5", "DD-r²SCAN": "over 2.5", "HISS": "over 2.5", "r²SCAN": "over 2.5"}, "Marcus's_barrier_eV": {"HSE06": "over 2.5", "DD-r²SCAN": "over 2.5", "HISS": "over 2.5", "r²SCAN": "over 2.5"}, "emitted_light_eV": {"HSE06": 2.1, "DD-r²SCAN": 2.24, "HISS": 2.12, "r²SCAN": 1.88}, "its_width_at_0_K_eV": {"HSE06": 0.38, "DD-r²SCAN": 0.38, "HISS": 0.43, "r²SCAN": 0.35}, "absorbed_light_that_frees_the_carrier_eV": {"HSE06": 2.82, "DD-r²SCAN": 2.97, "HISS": 2.97, "r²SCAN": 2.49}, "doubts_on_the_cross_section": "In HSE06 the capture releases over three times its relaxation energy, where one vibration gives far too little, and other routes usually take over.", "direct_multiphonon_cross_section_at_300_K_cm²": {"HSE06": "under 1e-24", "DD-r²SCAN": "under 1e-24", "HISS": "under 1e-24", "r²SCAN": "under 1e-24"}, "in_HSE06": {"coupling_eV_per_u½Å": 0.018, "coupling_taken_at": "As_Si–Ti_Si(+1)", "Sommerfeld_factor_at_300_K": 1.0}}, "agreement_between_methods": {"the_level_lies": {"in the gap's upper half": "HSE06, DD-r²SCAN, HISS and r²SCAN"}, "the_lower_barrier_on_the_curves_is": {"the electron's": "HSE06, DD-r²SCAN, HISS and r²SCAN"}, "the_electron's_capture_is": {"inverted": "HSE06, DD-r²SCAN, HISS and r²SCAN"}, "the_hole's_capture_is": {"inverted": "HSE06, DD-r²SCAN, HISS and r²SCAN"}, "range_of_λ_among_the_hybrids_as_percent_of_its_mean": 16}, "atoms_in_HSE06": {"orbital_that_takes_the_carrier": "By Löwdin's projections at x = 0.5 and one k-point, which can make like atoms differ, it has 78% on Ti1 (mostly d), and 2% on the half of the atoms that is furthest from the defect.", "bonds_and_near_distances_that_change_most_Å_from_+1_to_0": ["C8–Ti1 3.017 → 2.926", "C5–Ti1 1.980 → 2.066", "C1–Ti1 2.051 → 2.125", "Si3–C5 1.864 → 1.829", "Si2–C5 1.864 → 1.830", "Si1–C5 1.872 → 1.838"], "columns": "atom | place at x = 0, in Å from the defect's middle | move to x = 1, in Å | moments at x = 0 and 1, in μB | Bader charges likewise", "nearest_atoms": ["As1 | 0.78 0.45 1.31 | -0.01 -0.01 0.00 | 0.00 0.03 | 1.45 1.43", "Ti1 | -0.78 -0.45 -1.31 | 0.05 0.03 -0.07 | 0.00 0.74 | 1.90 1.71", "C1 | -0.79 -0.46 0.74 | 0.00 0.00 0.00 | 0.00 0.02 | -2.17 -2.20", "C2 | 2.35 -0.46 0.66 | 0.00 0.00 0.00 | 0.00 0.00 | -2.36 -2.38", "C3 | 0.78 2.26 0.66 | 0.00 0.00 0.00 | 0.00 0.00 | -2.36 -2.38", "C4 | 0.78 0.45 3.25 | 0.01 0.00 0.01 | 0.00 0.01 | -2.36 -2.40", "C5 | -2.42 -1.40 -1.88 | -0.04 -0.02 -0.02 | 0.00 0.02 | -2.62 -2.74", "C6 | -0.77 1.46 -1.88 | -0.01 0.07 -0.02 | 0.00 0.01 | -2.63 -2.73", "C7 | 0.88 -1.39 -1.88 | 0.06 -0.05 -0.02 | 0.00 0.01 | -2.63 -2.73", "C8 | -0.77 -0.44 -4.33 | 0.00 0.00 0.02 | 0.00 0.00 | -2.85 -2.84", "Si1 | -2.33 -1.35 -3.75 | -0.01 -0.01 0.02 | 0.00 0.01 | 2.86 2.86", "Si2 | -2.32 -3.14 -1.22 | -0.01 0.02 0.00 | 0.00 0.01 | 2.87 2.87", "Si3 | -3.88 -0.44 -1.22 | 0.01 -0.02 0.00 | 0.00 0.01 | 2.87 2.87"]}, "curves_in_HSE06": {"columns": "x | Q in u½Å | the cell's energy in eV above its own minimum, of As_Si–Ti_Si(+1) | of As_Si–Ti_Si(0). Brackets mark a point that the curve leaves out, as one charge's electrons are changing their state there or before it, and a dash one that wasn't obtained.", "points": ["-2.86 | -2.52 | 2.607 | –", "-2.12 | -1.87 | 1.407 | –", "-1.41 | -1.24 | 0.608 | (1.325)", "-0.70 | -0.61 | 0.145 | 0.754", "0.00 | 0.00 | 0.000 | 0.263", "0.25 | 0.22 | 0.018 | 0.148", "0.50 | 0.44 | 0.072 | 0.066", "0.75 | 0.66 | 0.160 | 0.016", "1.00 | 0.88 | 0.283 | 0.000", "1.73 | 1.53 | 0.826 | 0.139", "2.52 | 2.22 | 1.705 | 0.596", "3.34 | 2.94 | 2.906 | 1.394", "4.21 | 3.72 | 4.484 | 2.592"]}, "host_crystal": {"primitive_cell_Å": ["3.0779 0.0000 0.0000", "-1.5390 2.6655 0.0000", "0.0000 0.0000 10.0772"], "supercell_matrix": [[0, 4, 0], [2, -1, -1], [-5, -2, 0]], "nearest_image_Å": 12.3, "means_over_directions_in_r²SCAN": {"optical_permittivity": 6.64, "static_permittivity": 10.0, "mean_longitudinal_optical_phonon_meV": 121}, "masses_of_one_band_and_valley_in_HSE06": {"electron": {"density_of_states": 0.35, "harmonic_mean": 0.34}, "hole": {"density_of_states": 1.6, "harmonic_mean": 0.68}}}, "notes_on_the_results": {"notes_with_values_in_HSE06_unless_they_name_another_method": ["In the search for starts this pair at +1 lay above its separated parts at every Fermi level, so there it isn't bound, and would last only while they can't move."]}, "run_times": ["HSE06 relaxation and search for lower electronic states in our DFT code, 3 runs (160 atoms): 23 to 30 s each on one H100.", "HSE06 in our DFT code: both charges' relaxations, the points of both curves, and the searches for lower electronic states (160 atoms): 214 s on one H100.", "HSE06 relaxation of the perfect supercell, and band edges in the primitive cell, in our DFT code (160 atoms): 12 s on one H200.", "HSE06 electron–phonon couplings with the band edges in our DFT code (160 atoms): 118 s on one H100.", "DD-r²SCAN in our DFT code: both charges' relaxations, the points of both curves, and the searches for lower electronic states (160 atoms): 268 s on one H100.", "DD-r²SCAN relaxation of the perfect supercell, and band edges in the primitive cell, in our DFT code (160 atoms): 15 s on one H100.", "HISS in our DFT code: both charges' relaxations, the points of both curves, and the searches for lower electronic states (160 atoms): 291 s on one H100.", "HISS relaxation of the perfect supercell, and band edges in the primitive cell, in our DFT code (160 atoms): 33 s on one H200.", "r²SCAN in our DFT code: both charges' relaxations, the points of both curves, and the searches for lower electronic states (160 atoms): 951 s on 32 vCPUs (AMD EPYC 9755).", "r²SCAN relaxation of the perfect supercell, and band edges in the primitive cell, in our DFT code (160 atoms): 17 s on 32 vCPUs (AMD EPYC)."]}